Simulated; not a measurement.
{"formula": "Ba3ZnRu2O9", "space_group": "P6_3/mmc", "property": "infrared spectrum", "method": {"name": "r²SCAN, from the harmonic vibrations at Γ and the Born charges, with those charges from Berry phases, and with the electronic permittivity in HSE06", "program": "dft", "known_error": "In our tests of r²SCAN on 200 measured infrared and Raman lines of 41 crystals, half of the frequencies were within 1.6% and nine in ten within 7%, soft ones worst, but no intensity was compared with a measurement; none of those tests was on a magnet."}, "notes": ["In our tests HSE06's electronic permittivity was 5% below the measured one in MnO, and 7 to 25% below PBEsol+U's in four oxides.", "By symmetry, the optical modes are 5A1g + 6E1g + 8E2g, seen in Raman spectra alone; 6A2u + 8E1u, seen in infrared spectra alone; and A1u + 2A2g + 6B1g + 2B1u + B2g + 6B2u + 7E2u, seen in neither.", "Only a few kinds of bond are examined in naming a mode's motion, so it may also stretch others.", "The lines are at their harmonic, transverse frequencies. Stability away from Γ wasn't calculated. Intensities are areas, averaged over directions and for a mole of the formula as it's written. A relative one has the largest as 100, and is null where symmetry forbids the line. Brackets give the direction of the field that is absorbed. Only the main shares of the kinetic energy are given.", "The remaining notes are on the crystal's structure and ground state.", "r²SCAN can choose the wrong magnetic order, or give one to a crystal that really has none."], "caution": "The crystal's structure or ground state is in some doubt; see the notes after the results.", "structure": {"cell": {"a": 5.779, "c": 14.187}, "sites": [["Ba", "2b", 0, 0, 0.25], ["Ba", "4f", "1/3", "2/3", 0.0898], ["Zn", "2a", 0, 0, 0], ["Ru", "4f", "1/3", "2/3", 0.654], ["O", "6h", 0.5164, 0.0328, 0.25], ["O", "12k", 0.1716, 0.3432, 0.5838]], "relaxed_in": "r²SCAN", "starting_structure": "a calculated one from the Materials Project"}, "values": {"infrared_active_lines": 14, "strongest_line_cm-1": 631, "its_intensity_km_per_mol": 3429, "total_intensity_km_per_mol": 12828, "highest_polar_longitudinal_frequency_cm-1": 720, "lines": [{"frequency_cm-1": 56, "symmetry": "E2g", "relative_intensity": null, "raman_active": true, "kinetic_energy": "Ba 61%, Ru 23%, O 16%"}, {"frequency_cm-1": 58, "symmetry": "E2u", "relative_intensity": null, "raman_active": false, "kinetic_energy": "Ba 53%, O 20%, Ru 15%"}, {"frequency_cm-1": 74, "symmetry": "E1g", "relative_intensity": null, "raman_active": true, "kinetic_energy": "O 45%, Ba 35%, Ru 21%"}, {"frequency_cm-1": 84, "symmetry": "B1g", "relative_intensity": null, "raman_active": false, "kinetic_energy": "Ba 98%"}, {"frequency_cm-1": 93, "symmetry": "A2u (∥ c)", "relative_intensity": 2, "raman_active": false, "kinetic_energy": "Ba 90%"}, {"frequency_cm-1": 94, "symmetry": "A1g", "relative_intensity": null, "raman_active": true, "kinetic_energy": "Ba 99%"}, {"frequency_cm-1": 95, "symmetry": "B2u", "relative_intensity": null, "raman_active": false, "kinetic_energy": "Ba 97%"}, {"frequency_cm-1": 101, "symmetry": "B1g", "relative_intensity": null, "raman_active": false, "kinetic_energy": "Ba 96%"}, {"frequency_cm-1": 105, "symmetry": "A2g", "relative_intensity": null, "raman_active": false, "kinetic_energy": "O 100%"}, {"frequency_cm-1": 106, "symmetry": "E1u (⊥ c)", "relative_intensity": 0, "raman_active": false, "kinetic_energy": "Ba 95%"}, {"frequency_cm-1": 107, "symmetry": "A2u (∥ c)", "relative_intensity": 9, "raman_active": false, "kinetic_energy": "Ba 54%, Ru 27%, O 18%"}, {"frequency_cm-1": 113, "symmetry": "E2g", "relative_intensity": null, "raman_active": true, "kinetic_energy": "Ba 99%"}, {"frequency_cm-1": 119, "symmetry": "E1g", "relative_intensity": null, "raman_active": true, "kinetic_energy": "Ba 65%, O 29%"}, {"frequency_cm-1": 128, "symmetry": "E2u", "relative_intensity": null, "raman_active": false, "kinetic_energy": "Ba 46%, O 28%, Ru 19%"}, {"frequency_cm-1": 128, "symmetry": "E1u (⊥ c)", "relative_intensity": 25, "raman_active": false, "kinetic_energy": "Ba 51%, Ru 23%, O 19%"}, {"frequency_cm-1": 132, "symmetry": "E2g", "relative_intensity": null, "raman_active": true, "kinetic_energy": "Ba 39%, O 35%, Ru 26%"}, {"frequency_cm-1": 148, "symmetry": "B1g", "relative_intensity": null, "raman_active": false, "kinetic_energy": "Ru 70%, O 25%"}, {"frequency_cm-1": 149, "symmetry": "B1u", "relative_intensity": null, "raman_active": false, "kinetic_energy": "O 100%"}, {"frequency_cm-1": 157, "symmetry": "B2u", "relative_intensity": null, "raman_active": false, "kinetic_energy": "Zn 74%, Ru 16%"}, {"frequency_cm-1": 161, "symmetry": "B2g", "relative_intensity": null, "raman_active": false, "kinetic_energy": "O 100%"}, {"frequency_cm-1": 163, "symmetry": "E2u", "relative_intensity": null, "raman_active": false, "kinetic_energy": "Zn 72%, O 27%"}, {"frequency_cm-1": 173, "symmetry": "E1u (⊥ c)", "relative_intensity": 38, "raman_active": false, "kinetic_energy": "Zn 77%"}, {"frequency_cm-1": 173, "symmetry": "E2g", "relative_intensity": null, "raman_active": true, "kinetic_energy": "O 89%"}, {"frequency_cm-1": 179, "symmetry": "A2u (∥ c)", "relative_intensity": 24, "raman_active": false, "kinetic_energy": "Zn 81%"}, {"frequency_cm-1": 201, "symmetry": "A1u", "relative_intensity": null, "raman_active": false, "kinetic_energy": "O 100%"}, {"frequency_cm-1": 205, "symmetry": "E1u (⊥ c)", "relative_intensity": 1, "raman_active": false, "kinetic_energy": "O 92%"}, {"frequency_cm-1": 240, "symmetry": "A1g", "relative_intensity": null, "raman_active": true, "kinetic_energy": "Ru 76%, O 23%"}, {"frequency_cm-1": 243, "symmetry": "E1g", "relative_intensity": null, "raman_active": true, "kinetic_energy": "Ru 59%, O 41%"}, {"frequency_cm-1": 247, "symmetry": "A2g", "relative_intensity": null, "raman_active": false, "kinetic_energy": "O 100%"}, {"frequency_cm-1": 253, "symmetry": "B1u", "relative_intensity": null, "raman_active": false, "kinetic_energy": "O 100%"}, {"frequency_cm-1": 254, "symmetry": "B2u", "relative_intensity": null, "raman_active": false, "kinetic_energy": "Ru 62%, Zn 23%"}, {"frequency_cm-1": 258, "symmetry": "E2u", "relative_intensity": null, "raman_active": false, "kinetic_energy": "O 49%, Ru 43%"}, {"frequency_cm-1": 292, "symmetry": "E2u", "relative_intensity": null, "raman_active": false, "kinetic_energy": "O 85%"}, {"frequency_cm-1": 299, "symmetry": "E1u (⊥ c)", "relative_intensity": 7, "raman_active": false, "kinetic_energy": "O 95%"}, {"frequency_cm-1": 320, "symmetry": "A2u (∥ c)", "relative_intensity": 37, "raman_active": false, "kinetic_energy": "O 70%, Ru 29%"}, {"frequency_cm-1": 325, "symmetry": "E1g", "relative_intensity": null, "raman_active": true, "kinetic_energy": "O 96%"}, {"frequency_cm-1": 326, "symmetry": "E2g", "relative_intensity": null, "raman_active": true, "kinetic_energy": "O 98%"}, {"frequency_cm-1": 354, "symmetry": "B1g", "relative_intensity": null, "raman_active": false, "kinetic_energy": "O 93%"}, {"frequency_cm-1": 360, "symmetry": "A1g", "relative_intensity": null, "raman_active": true, "kinetic_energy": "O 92%"}, {"frequency_cm-1": 364, "symmetry": "B2u", "relative_intensity": null, "raman_active": false, "kinetic_energy": "O 92%"}, {"frequency_cm-1": 383, "symmetry": "E2g", "relative_intensity": null, "raman_active": true, "kinetic_energy": "O 89%"}, {"frequency_cm-1": 387, "symmetry": "E1u (⊥ c)", "relative_intensity": 12, "raman_active": false, "kinetic_energy": "O 84%, Ru 15%"}, {"frequency_cm-1": 416, "symmetry": "E1g", "relative_intensity": null, "raman_active": true, "kinetic_energy": "O 99%", "motion": "stretches Ru–O"}, {"frequency_cm-1": 423, "symmetry": "E2u", "relative_intensity": null, "raman_active": false, "kinetic_energy": "O 100%", "motion": "stretches Ru–O"}, {"frequency_cm-1": 492, "symmetry": "E1u (⊥ c)", "relative_intensity": 37, "raman_active": false, "kinetic_energy": "O 88%", "motion": "stretches Ru–O"}, {"frequency_cm-1": 493, "symmetry": "E2g", "relative_intensity": null, "raman_active": true, "kinetic_energy": "O 88%", "motion": "stretches Ru–O"}, {"frequency_cm-1": 498, "symmetry": "A2u (∥ c)", "relative_intensity": 59, "raman_active": false, "kinetic_energy": "O 83%, Ru 15%", "motion": "stretches Ru–O"}, {"frequency_cm-1": 552, "symmetry": "E1g", "relative_intensity": null, "raman_active": true, "kinetic_energy": "O 91%", "motion": "stretches Ru–O"}, {"frequency_cm-1": 563, "symmetry": "E2g", "relative_intensity": null, "raman_active": true, "kinetic_energy": "O 84%, Ru 16%", "motion": "stretches Ru–O"}, {"frequency_cm-1": 569, "symmetry": "B1g", "relative_intensity": null, "raman_active": false, "kinetic_energy": "O 86%", "motion": "stretches Ru–O"}, {"frequency_cm-1": 582, "symmetry": "A1g", "relative_intensity": null, "raman_active": true, "kinetic_energy": "O 90%", "motion": "stretches Ru–O"}, {"frequency_cm-1": 584, "symmetry": "B2u", "relative_intensity": null, "raman_active": false, "kinetic_energy": "O 88%", "motion": "stretches Ru–O"}, {"frequency_cm-1": 620, "symmetry": "E2u", "relative_intensity": null, "raman_active": false, "kinetic_energy": "O 92%", "motion": "stretches Ru–O"}, {"frequency_cm-1": 631, "symmetry": "E1u (⊥ c)", "relative_intensity": 100, "raman_active": false, "kinetic_energy": "O 88%", "motion": "stretches Ru–O"}, {"frequency_cm-1": 664, "symmetry": "A2u (∥ c)", "relative_intensity": 24, "raman_active": false, "kinetic_energy": "O 99%", "motion": "stretches Ru–O"}, {"frequency_cm-1": 706, "symmetry": "B2u", "relative_intensity": null, "raman_active": false, "kinetic_energy": "O 94%", "motion": "stretches Ru–O"}, {"frequency_cm-1": 754, "symmetry": "B1g", "relative_intensity": null, "raman_active": false, "kinetic_energy": "O 94%", "motion": "stretches Ru–O"}, {"frequency_cm-1": 758, "symmetry": "A1g", "relative_intensity": null, "raman_active": true, "kinetic_energy": "O 95%", "motion": "stretches Ru–O"}]}, "ground_state": {"method": "r²SCAN", "program": "dft", "energy_above_hull_meV_per_atom": 0, "magnetic_order": "antiferromagnetic"}, "notes_on_the_results": {"notes": ["The Born charges, as means over directions and each element's atoms, are 2.86 for Ba, 3.59 for Zn, 4.47 for Ru and −2.35 for O. A line's dipole needn't follow from the mean Born charges, since their principal values run from 1.94 to 3.11 for Ba, from 3.75 to 5.92 for Ru and from −3.81 to −1.28 for O.", "The remaining notes are on the crystal's structure and ground state.", "Without a U, the gap in r²SCAN of a compound with moments on an open d shell can be several times too narrow.", "The ground state leaves out spin–orbit coupling, which is strong on Ru, and can change or remove the moments, and with them the order and any gap."]}, "run_times": {"this_property": ["r²SCAN finite-difference Γ-point phonons with their ground state (30 atoms, 81 k-points, spin-polarised): 17 min on 16 vCPUs (AMD EPYC).", "r²SCAN single point with Berry-phase polarisation, 15 runs (30 atoms, 147 k-points, spin-polarised): 2.8 to 8.8 min each on 16 vCPUs (AMD EPYC), summing to 84 min.", "HSE06 single point (30 atoms, 32 k-points, spin-polarised): 2.4 min on 16 vCPUs (AMD EPYC).", "HSE06 DFPT permittivity and Born charges with their ground state (30 atoms, 32 k-points, spin-polarised): 23 min on 32 vCPUs (AMD EPYC).", "Together these used 40 vCPU-hours."]}}